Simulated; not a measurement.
{"film": "amorphous In–Ga–Zn oxide (In:Ga:Zn = 10:1:1)", "defect": "none", "method": "Plane-wave PAW DFT in VASP 6.6.1, with the potentials In_d, Ga_d_GW, Zn, O and H, at 450 eV, in a periodic amorphous cell of about 72 metal atoms, made self-consistent at the one k-point (¼, ¼, ¼). Each run begins with a rough one in PBEsol, which in a charged cell gives a BRMIX warning, as it starts from neutral atoms. Every run is a single point at a structure that r²SCAN relaxed in our DFT code, in a cell that a learned potential had quenched. r²SCAN and LAK are meta-GGAs, and HSE06 is a screened hybrid. A quadrupole coupling, as NMR sees it, is C_Q = eQV_zz/h, where V_zz is the largest principal value in size of the electric field gradient at the nucleus, with the atoms at rest and no spin. η is that tensor's asymmetry, from 0 to 1, and near 1 the sign of C_Q means little. Q is 2.85783 for ²H, −25.58 for ¹⁷O, 772 for ¹¹⁵In, 107 for ⁷¹Ga and 122 for ⁶⁷Zn, in mb (Pyykkö, Mol. Phys. 116, 1328, 2018), the last good to 8%. The cores are frozen, so their polarisation is left out. Semicore r²SCAN frees the s and p shells under the metals' d shells, with their _sv_GW potentials at 520 eV. In, Ga and Zn count as bonded to O within 2.65, 2.35 and 2.5 Å, and to H within 2.45, 2.2 and 2.25, and H to O within 1.3.", "film's_making": "The film is modelled by 7 cubic, periodic and stoichiometric cells of 177 atoms, with no surface and no hydrogen of their own. A learned potential cooled each from a melt, at 30 K/ps from 1,900 to 700 K, at no pressure. Most compositions were cooled more slowly, but those like this one then tend to crystallise. 1 more of this film's cells was dropped for beginning to crystallise. r²SCAN relaxed the cells to zero pressure, though a cube keeps a shear stress of about 1 GPa, and aged them: it put a vacancy (neutral, and +2) or a proton at each O, or a hydride beside each metal atom, relaxed, undid that and relaxed again, and kept any form that was over 0.04 eV lower with no O–O or metal–metal bond. A wider search can still find lower ones. A sputtered or ALD film isn't made so, and its structure may differ.", "known_errors": "Against PySCF's r²SCAN with all electrons in 11 small molecules, the gradients at In, Ga and Zn were on average 10 to 12% too small with the usual potentials, and 2 to 4% with semicore ones, which free the next s and p shells. With either they were about 4% too small at O, and 3% too large at H. In four cells of amorphous InGaZnO₄, semicore potentials raised In's by 10%, Ga's by 9% and Zn's by 4%. No value here is corrected for that. In five defects' cells with the usual potentials, a cutoff of 600 eV or four k-points moved an element's in r²SCAN by under 1% on average. No larger cell was tried, and no second code has repeated a film.", "lab_check": "Against seven measured couplings of Zn, Ga and O in crystalline oxides and hydroxides, r²SCAN's median miss was 20%, which misses our bar of 15%, LAK's 20% and HSE06's 18%. r²SCAN's were 20 to 26% too small at three Ga, 43% at the one Zn, and up to 17% too large at three O. With semicore potentials, which we tried afterwards, its median miss was 18%. We found none at In or H, or in a film.", "series": "Quadrupole couplings: perfect cells of amorphous In–Ga–Zn oxide (In:Ga:Zn = 10:1:1)", "cell": {"name": "cell 7", "atoms": "In60 Ga6 Zn6 O105", "side_Å": 13.43, "film's_density_g/cm³": 6.57}, "¹¹⁵In": {"columns": "the atom (and its neighbours), its shortest and longest bonds in Å, C_Q in MHz in r²SCAN, LAK, HSE06 and semicore r²SCAN, and η in r²SCAN", "rows": ["0 (6 O) 2.09 2.35 234 232 245 247 0.71", "1 (5 O) 2.10 2.21 -151 -150 -159 -163 0.94", "2 (5 O) 2.06 2.19 177 175 185 201 0.75", "3 (5 O) 2.03 2.27 123 121 127 121 0.56", "4 (6 O) 2.10 2.24 228 224 240 256 0.51", "5 (5 O) 2.08 2.21 -184 -182 -197 -202 0.66", "6 (5 O) 2.02 2.36 310 307 326 333 0.81", "7 (6 O) 2.07 2.48 -315 -314 -330 -324 0.80", "8 (5 O) 2.03 2.30 294 289 312 327 0.28", "9 (6 O) 2.12 2.22 71 71 76 80 0.59", "10 (6 O) 2.06 2.49 -167 -166 -176 -188 0.21", "11 (5 O) 2.06 2.26 206 204 216 232 0.98", "12 (6 O) 2.08 2.46 -234 -232 -246 -248 0.49", "13 (6 O) 2.11 2.34 228 226 240 239 0.70", "14 (5 O) 2.09 2.26 199 197 210 211 0.83", "15 (5 O) 2.08 2.17 156 153 164 176 0.83", "16 (6 O) 2.12 2.27 -166 -163 -177 -175 0.55", "17 (6 O) 2.10 2.34 128 126 135 153 0.72", "18 (5 O) 2.06 2.31 133 132 140 134 0.94", "19 (5 O) 2.04 2.19 280 275 298 314 0.78", "20 (6 O) 2.07 2.46 -261 -260 -275 -287 0.65", "21 (6 O) 2.09 2.28 -191 -190 -202 -211 0.76", "22 (5 O) 2.07 2.27 162 158 171 180 0.51", "23 (5 O) 2.08 2.37 219 216 231 251 0.45", "24 (6 O) 2.07 2.53 -298 -296 -315 -309 0.90", "25 (6 O) 2.16 2.28 -131 -130 -138 -140 0.85", "26 (6 O) 2.05 2.40 -375 -372 -394 -389 0.59", "27 (5 O) 2.05 2.24 -141 -139 -151 -165 0.77", "28 (5 O) 2.06 2.17 301 298 317 333 0.34", "29 (5 O) 2.07 2.31 -169 -166 -183 -189 0.55", "30 (6 O) 2.01 2.40 255 255 266 264 0.84", "31 (6 O) 2.06 2.46 -295 -293 -311 -303 0.39", "32 (5 O) 2.06 2.28 220 217 231 249 0.37", "33 (5 O) 2.10 2.21 269 266 282 303 0.33", "34 (5 O) 2.02 2.24 -224 -221 -237 -249 0.79", "35 (5 O) 2.11 2.23 324 319 340 360 0.36", "36 (5 O) 2.02 2.15 271 268 284 284 0.34", "37 (6 O) 2.11 2.26 -97 -95 -103 -113 0.48", "38 (5 O) 2.09 2.21 82 79 84 92 0.94", "39 (5 O) 2.00 2.31 -351 -349 -371 -367 0.36", "40 (6 O) 2.07 2.39 260 257 274 283 0.12", "41 (6 O) 2.08 2.44 -235 -233 -250 -243 0.44", "42 (6 O) 2.09 2.56 183 182 189 185 0.67", "43 (6 O) 2.14 2.31 247 243 260 271 0.07", "44 (6 O) 2.07 2.46 -291 -288 -308 -301 0.45", "45 (6 O) 2.13 2.30 211 208 221 224 0.76", "46 (5 O) 2.02 2.32 239 237 251 247 0.61", "47 (6 O) 2.01 2.56 -339 -335 -357 -355 0.84", "48 (6 O) 2.10 2.44 139 137 146 154 0.92", "49 (5 O) 2.04 2.55 304 303 323 314 0.51", "50 (6 O) 2.11 2.33 59 59 60 57 0.42", "51 (5 O) 2.05 2.26 285 280 304 318 0.55", "52 (6 O) 2.14 2.31 169 167 177 177 0.82", "53 (5 O) 2.10 2.24 187 185 198 220 0.92", "54 (5 O) 2.10 2.29 168 166 176 185 0.31", "55 (5 O) 2.09 2.22 -207 -205 -220 -233 0.20", "56 (5 O) 2.11 2.18 207 206 218 237 0.77", "57 (6 O) 2.14 2.28 166 165 176 184 0.53", "58 (5 O) 2.11 2.21 189 187 200 210 0.47", "59 (6 O) 2.03 2.27 -101 -100 -106 -103 0.82"], "mean_size_of_C_Q_MHz": {"all": {"r²SCAN": 213, "LAK": 211, "HSE06": 225, "semicore r²SCAN": 231}, "the 31 with 5 O": {"r²SCAN": 217, "LAK": 214, "HSE06": 229, "semicore r²SCAN": 239}, "the 29 with 6 O": {"r²SCAN": 209, "LAK": 208, "HSE06": 220, "semicore r²SCAN": 223}}}, "⁷¹Ga": {"columns": "the atom (and its neighbours), its shortest and longest bonds in Å, C_Q in MHz in r²SCAN, LAK, HSE06 and semicore r²SCAN, and η in r²SCAN", "rows": ["60 (4 O) 1.84 1.91 -12.8 -12.9 -13.4 -13.9 0.93", "61 (4 O) 1.83 1.87 -10.7 -10.6 -11.0 -11.7 0.47", "62 (5 O) 1.84 2.21 19.2 19.6 19.7 20.2 0.71", "63 (4 O) 1.82 1.87 -10.8 -11.0 -11.2 -12.3 0.60", "64 (5 O) 1.83 2.13 16.0 16.1 16.7 17.9 0.97", "65 (4 O) 1.82 1.91 17.9 17.9 18.6 19.6 0.08"], "mean_size_of_C_Q_MHz": {"all": {"r²SCAN": 14.6, "LAK": 14.7, "HSE06": 15.1, "semicore r²SCAN": 15.9}, "the 4 with 4 O": {"r²SCAN": 13.1, "LAK": 13.1, "HSE06": 13.6, "semicore r²SCAN": 14.4}}}, "⁶⁷Zn": {"columns": "the atom (and its neighbours), its shortest and longest bonds in Å, C_Q in MHz in r²SCAN, LAK, HSE06 and semicore r²SCAN, and η in r²SCAN", "rows": ["66 (4 O) 1.90 2.03 13.7 14.0 14.2 13.7 0.52", "67 (4 O) 1.93 2.19 26.3 26.9 26.6 27.2 0.42", "68 (4 O) 1.91 2.10 26.2 26.7 26.4 27.2 0.55", "69 (4 O) 1.94 2.09 -18.5 -18.6 -19.3 -19.1 0.86", "70 (4 O) 1.86 2.18 49.3 50.2 49.8 51.0 0.79", "71 (4 O) 1.89 1.99 30.3 30.8 30.8 31.1 0.60"], "mean_size_of_C_Q_MHz": {"all": {"r²SCAN": 27.4, "LAK": 27.9, "HSE06": 27.8, "semicore r²SCAN": 28.2}}}, "¹⁷O": {"columns": "the atom (and its neighbours), its shortest and longest bonds in Å, C_Q in MHz in r²SCAN, LAK, HSE06 and semicore r²SCAN, and η in r²SCAN", "rows": ["72 (In3) 2.04 2.15 5.51 4.97 5.87 5.50 0.14", "73 (In3Zn) 1.99 2.49 3.80 3.53 3.97 3.78 0.41", "74 (In3Ga) 1.84 2.36 -2.24 -2.11 -2.36 -2.24 0.31", "75 (In2GaZn) 1.91 2.32 -2.46 -2.42 -2.50 -2.46 0.62", "76 (In4) 2.11 2.17 -1.19 -1.19 -1.15 -1.19 0.86", "77 (In4) 2.11 2.53 -1.01 -0.89 -1.10 -1.00 0.84", "78 (In4) 2.07 2.24 2.20 2.11 2.26 2.19 0.63", "79 (In3) 2.10 2.14 2.77 2.56 2.92 2.77 0.39", "80 (In3Zn) 2.03 2.21 2.09 1.89 2.26 2.08 0.74", "81 (In3Ga) 2.01 2.38 -2.74 -2.55 -2.90 -2.70 0.21", "82 (In3) 2.07 2.13 3.22 2.90 3.47 3.22 0.20", "83 (In3Zn) 2.00 2.28 2.41 2.32 2.53 2.39 0.61", "84 (In3Zn) 1.91 2.50 2.03 1.94 2.09 2.00 0.62", "85 (In4) 2.18 2.24 -3.60 -3.44 -3.78 -3.58 0.56", "86 (In3) 2.06 2.10 4.64 4.22 4.94 4.62 0.87", "87 (In3) 2.05 2.12 -5.06 -4.67 -5.31 -5.04 0.85", "88 (In2Ga) 1.82 2.14 -5.11 -4.82 -5.31 -5.12 0.67", "89 (In2Ga) 1.86 2.12 6.05 5.63 6.32 6.04 0.36", "90 (In3) 2.11 2.27 -3.14 -2.93 -3.32 -3.12 0.89", "91 (In3) 2.06 2.14 -3.84 -3.48 -4.08 -3.80 0.88", "92 (In4) 2.09 2.30 2.39 2.33 2.47 2.37 0.65", "93 (In4) 2.11 2.35 -2.42 2.26 -2.57 -2.40 0.96", "94 (In3) 2.07 2.17 5.33 5.01 5.60 5.33 0.40", "95 (In3Ga) 1.90 2.46 3.13 3.00 3.25 3.14 0.37", "96 (In3Ga) 2.06 2.31 1.73 1.64 1.86 1.71 0.78", "97 (In2Ga) 1.84 2.24 5.01 4.72 5.25 5.02 0.59", "98 (In4) 2.11 2.24 -2.42 -2.20 -2.58 -2.39 0.70", "99 (In4) 2.12 2.27 -2.76 -2.57 -2.92 -2.74 0.71", "100 (In2Ga) 2.07 2.28 -4.15 -3.99 -4.35 -4.14 0.60", "101 (In2Zn) 1.90 2.12 4.18 3.73 4.47 4.17 0.57", "102 (In2Ga) 1.84 2.15 5.01 4.66 5.27 5.01 0.59", "103 (In2GaZn) 1.87 2.55 -1.62 -1.46 -1.71 -1.63 0.33", "104 (In2Ga) 1.85 2.11 4.71 4.24 5.05 4.71 0.14", "105 (In3) 2.06 2.11 3.42 3.15 3.59 3.40 0.73", "106 (In2Ga) 1.99 2.08 2.92 2.67 3.06 2.92 0.76", "107 (In4Zn) 2.19 2.46 0.71 0.59 0.83 0.72 0.80", "108 (In3Zn) 1.89 2.37 2.48 2.29 2.60 2.47 0.35", "109 (In4) 2.10 2.29 1.62 1.51 1.71 1.61 0.79", "110 (In4) 2.12 2.27 -2.08 -1.93 -2.22 -2.07 0.71", "111 (In4) 2.09 2.27 2.58 2.36 2.80 2.57 0.56", "112 (In4) 2.07 2.27 2.18 2.02 2.33 2.17 0.50", "113 (In3) 2.08 2.10 4.41 3.99 4.71 4.41 0.33", "114 (In4) 2.09 2.39 -1.84 -1.66 -2.00 -1.86 0.43", "115 (In3Zn) 1.95 2.56 2.10 2.01 2.12 2.10 0.15", "116 (In3Ga) 1.86 2.28 -2.30 -2.14 -2.41 -2.31 0.74", "117 (In4) 2.10 2.28 1.66 1.46 1.79 1.64 0.09", "118 (In4) 2.11 2.46 1.73 1.52 1.89 1.73 0.62", "119 (In4) 2.07 2.34 -2.81 -2.61 -2.98 -2.80 0.73", "120 (In4) 2.15 2.24 1.43 1.36 1.48 1.40 0.64", "121 (In4) 2.05 2.28 -3.19 -2.99 -3.34 -3.16 0.31", "122 (In3) 2.09 2.21 -2.88 -2.70 -3.06 -2.86 0.85", "123 (In3Zn) 1.98 2.22 1.02 0.93 1.13 1.01 0.81", "124 (In2Ga) 1.85 2.20 5.25 4.76 5.55 5.26 0.65", "125 (In3) 2.02 2.12 5.20 4.79 5.51 5.20 0.64", "126 (In3Ga) 1.87 2.44 3.40 3.17 3.58 3.41 0.42", "127 (In3) 2.03 2.17 4.09 3.70 4.35 4.08 0.61", "128 (In2Ga) 1.84 2.17 5.38 4.82 5.69 5.37 0.40", "129 (In4) 2.09 2.25 -3.69 -3.61 -3.77 -3.65 0.76", "130 (In3Zn) 2.10 2.20 3.22 3.10 3.30 3.19 0.48", "131 (In4) 2.12 2.30 1.41 1.32 1.48 1.40 0.85", "132 (In4) 2.13 2.46 -3.84 -3.59 -4.05 -3.82 0.72", "133 (In4) 2.08 2.28 -1.37 -1.27 -1.44 -1.37 0.17", "134 (In4) 2.10 2.26 -2.95 -2.79 -3.09 -2.91 0.81", "135 (In4) 2.17 2.40 1.59 1.59 1.63 1.59 0.58", "136 (In3) 2.00 2.12 4.78 4.41 5.04 4.77 0.74", "137 (In2GaZn) 1.91 2.40 -2.44 -2.38 -2.45 -2.43 0.45", "138 (In3Ga) 1.87 2.34 -2.70 -2.55 -2.79 -2.70 0.74", "139 (In3) 2.01 2.11 -2.08 -1.83 -2.27 -2.07 0.71", "140 (In2GaZn) 1.87 2.26 -1.18 -1.07 -1.27 -1.18 0.78", "141 (In3) 2.02 2.16 5.07 4.57 5.42 5.08 0.96", "142 (In3) 2.14 2.21 2.38 2.22 2.47 2.37 0.12", "143 (In2Ga) 1.83 2.19 5.13 4.81 5.33 5.13 0.69", "144 (In2Ga) 1.90 2.17 4.93 4.61 5.20 4.93 0.56", "145 (In3) 2.03 2.10 4.06 3.72 4.31 4.04 0.91", "146 (InGaZn) 1.82 2.07 4.54 4.12 4.78 4.56 0.70", "147 (In3) 2.04 2.23 5.72 5.23 6.06 5.71 0.55", "148 (In3) 2.07 2.14 4.54 4.04 4.94 4.55 0.32", "149 (In4) 2.17 2.23 2.45 2.33 2.53 2.44 0.72", "150 (In4) 2.07 2.28 -2.37 -2.24 -2.44 -2.34 0.19", "151 (In4) 2.11 2.25 2.73 2.57 2.84 2.73 0.73", "152 (In3) 2.11 2.17 2.02 -1.85 2.11 2.01 0.97", "153 (InGaZn) 1.83 2.13 -4.38 -4.07 -4.65 -4.38 0.91", "154 (In2Ga) 1.86 2.10 5.40 4.96 5.70 5.41 0.61", "155 (In4) 2.10 2.37 2.00 1.91 2.11 2.00 0.35", "156 (In3Zn) 2.12 2.18 2.52 2.31 2.72 2.51 0.14", "157 (In3Zn) 1.98 2.17 1.27 1.20 1.35 1.27 0.70", "158 (In3) 2.07 2.15 5.58 5.07 5.91 5.56 0.48", "159 (In4) 2.09 2.28 2.32 2.19 2.41 2.30 0.19", "160 (In3Zn) 2.09 2.27 -3.18 -2.93 -3.39 -3.17 0.55", "161 (In2Zn) 1.86 2.13 3.43 3.10 3.67 3.43 0.59", "162 (In4) 2.12 2.30 -2.74 -2.54 -2.92 -2.71 0.34", "163 (In4) 2.15 2.56 4.98 4.52 5.36 4.99 0.17", "164 (In4) 2.10 2.44 -1.85 -1.75 -1.94 -1.82 0.76", "165 (In3Zn) 1.99 2.18 1.51 1.49 1.58 1.51 0.47", "166 (In3) 2.01 2.07 5.52 5.06 5.82 5.52 0.54", "167 (In4) 2.14 2.26 2.73 2.63 2.81 2.72 0.25", "168 (In3Zn) 2.01 2.18 2.53 2.47 -2.62 2.51 0.94", "169 (In3Zn) 2.07 2.27 3.04 2.79 3.27 3.03 0.79", "170 (In4) 2.12 2.20 1.61 -1.58 1.65 1.62 0.99", "171 (In3Zn) 2.05 2.26 -1.44 -1.39 -1.52 -1.44 0.85", "172 (In3) 2.02 2.05 3.57 3.21 3.83 3.55 0.34", "173 (In4) 2.11 2.48 1.97 1.75 2.16 1.97 0.87", "174 (In3) 2.07 2.31 4.57 4.16 4.87 4.55 0.02", "175 (In2Ga) 1.89 2.12 4.08 3.77 4.36 4.08 0.32", "176 (In4) 2.12 2.26 1.80 1.67 1.91 1.80 0.30"], "mean_size_of_C_Q_MHz": {"all": {"r²SCAN": 3.12, "LAK": 2.89, "HSE06": 3.3, "semicore r²SCAN": 3.11}, "the 42 with 3 metals": {"r²SCAN": 4.36, "LAK": 4.0, "HSE06": 4.61, "semicore r²SCAN": 4.35}, "the 62 with 4 metals": {"r²SCAN": 2.32, "LAK": 2.18, "HSE06": 2.44, "semicore r²SCAN": 2.31}}}, "run_times": ["r²SCAN ground state, with core levels and field gradients, in VASP (177 atoms): 959 s on 16 vCPUs (AMD EPYC).", "LAK ground state, with core levels and field gradients, in VASP (177 atoms): 719 s on 16 vCPUs (AMD EPYC).", "HSE06 ground state, with core levels and field gradients, in VASP (177 atoms): 2,269 s on 16 vCPUs (Intel Xeon).", "semicore r²SCAN ground state, with core levels and field gradients, in VASP (177 atoms): 2,336 s on 16 vCPUs (Intel Xeon)."]}